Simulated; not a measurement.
{"formula": "Bi5Nb3O15", "space_group": "Pnc2", "property": "Raman spectrum", "method": {"name": "harmonic modes at Γ, from force constants by displacements in r²SCAN+rVV10, and Born charges and Raman tensors by perturbation theory in r²SCAN, with Placzek's formula for a powder's areas at 532 nm and 300 K, off resonance", "program": "The DFT code, with our own scripts for the modes, their symmetries and their areas", "known_error": "In our tests on 40 insulators, half of 110 measured Raman lines were met within 1.4%, and nine in ten within 7%; none of those crystals had an imaginary mode at Γ."}, "notes": ["Strongest means of largest area. Widths aren't calculated, and a narrow line may stand taller.", "A mode whose frequency is imaginary or zero has no Raman strength.", "Only a few kinds of bond are examined in naming a mode's motion, so it may also stretch others.", "Polar modes are given at their transverse frequencies, with only the Raman area that is scattered within about 15 cm⁻¹ of those. Their longitudinal and oblique waves scatter at other frequencies, and are left out of the lines, the total and the shares.", "A negative frequency is an imaginary one.", "The vibrations are calculated without spin–orbit coupling, which can shift them with such heavy atoms.", "Stability away from Γ wasn't calculated.", "The remaining notes are on the crystal's structure and ground state.", "The gap in r²SCAN+rVV10 is typically 20 to 30% too narrow, by our tests."], "caution": "Some of these results are doubtful; see the notes after them.", "values": {"lines_allowed_by_symmetry": 135, "strongest_line_cm-1": null, "strongest_line_percent_of_area": null, "strongest_line_efficiency_1e-9_per_cm_per_sr": null, "total_efficiency_1e-9_per_cm_per_sr": null, "lines": [{"frequency_cm-1": -133, "symmetry": "B1", "area_percent_of_strongest": null, "kinetic_energy_and_motion": "O 84%, Bi 16%"}, {"frequency_cm-1": -80, "symmetry": "B1", "area_percent_of_strongest": null, "kinetic_energy_and_motion": "O 97%"}, {"frequency_cm-1": -63, "symmetry": "B1", "area_percent_of_strongest": null, "kinetic_energy_and_motion": "O 85%"}, {"frequency_cm-1": -53, "symmetry": "B2", "area_percent_of_strongest": null, "kinetic_energy_and_motion": "Bi 62%, O 31%"}, {"frequency_cm-1": 27, "symmetry": "A1", "area_percent_of_strongest": null, "kinetic_energy_and_motion": "Bi 57%, Nb 26%, O 17%"}, {"frequency_cm-1": 29, "symmetry": "B2", "area_percent_of_strongest": null, "kinetic_energy_and_motion": "Bi 46%, Nb 31%, O 23%"}, {"frequency_cm-1": 36, "symmetry": "B1", "area_percent_of_strongest": null, "kinetic_energy_and_motion": "Bi 90%"}, {"frequency_cm-1": 37, "symmetry": "A1", "area_percent_of_strongest": null, "kinetic_energy_and_motion": "O 98%"}, {"frequency_cm-1": 38, "symmetry": "A2", "area_percent_of_strongest": null, "kinetic_energy_and_motion": "Bi 94%"}, {"frequency_cm-1": 41, "symmetry": "B1", "area_percent_of_strongest": null, "kinetic_energy_and_motion": "Bi 64%, O 35%"}, {"frequency_cm-1": 43, "symmetry": "B1", "area_percent_of_strongest": null, "kinetic_energy_and_motion": "Bi 57%, Nb 24%, O 19%"}, {"frequency_cm-1": 50, "symmetry": "A1", "area_percent_of_strongest": null, "kinetic_energy_and_motion": "Bi 84%"}, {"frequency_cm-1": 57, "symmetry": "B2", "area_percent_of_strongest": null, "kinetic_energy_and_motion": "Bi 94%"}, {"frequency_cm-1": 60, "symmetry": "B2", "area_percent_of_strongest": null, "kinetic_energy_and_motion": "Bi 92%"}, {"frequency_cm-1": 65, "symmetry": "A2", "area_percent_of_strongest": null, "kinetic_energy_and_motion": "Bi 98%"}, {"frequency_cm-1": 68, "symmetry": "A1", "area_percent_of_strongest": null, "kinetic_energy_and_motion": "Bi 93%"}, {"frequency_cm-1": 71, "symmetry": "B1", "area_percent_of_strongest": null, "kinetic_energy_and_motion": "Bi 94%"}, {"frequency_cm-1": 71, "symmetry": "B2", "area_percent_of_strongest": null, "kinetic_energy_and_motion": "Bi 81%"}, {"frequency_cm-1": 82, "symmetry": "A2", "area_percent_of_strongest": null, "kinetic_energy_and_motion": "Bi 97%"}, {"frequency_cm-1": 83, "symmetry": "B2", "area_percent_of_strongest": null, "kinetic_energy_and_motion": "Bi 75%"}, {"frequency_cm-1": 84, "symmetry": "A1", "area_percent_of_strongest": null, "kinetic_energy_and_motion": "Bi 81%"}, {"frequency_cm-1": 84, "symmetry": "B1", "area_percent_of_strongest": null, "kinetic_energy_and_motion": "Bi 73%"}, {"frequency_cm-1": 85, "symmetry": "A2", "area_percent_of_strongest": null, "kinetic_energy_and_motion": "Bi 63%, O 33%"}, {"frequency_cm-1": 93, "symmetry": "B1", "area_percent_of_strongest": null, "kinetic_energy_and_motion": "Nb 66%, O 30%"}, {"frequency_cm-1": 94, "symmetry": "B2", "area_percent_of_strongest": null, "kinetic_energy_and_motion": "Bi 42%, Nb 33%, O 26%"}, {"frequency_cm-1": 98, "symmetry": "A2", "area_percent_of_strongest": null, "kinetic_energy_and_motion": "Nb 63%, O 27%"}, {"frequency_cm-1": 104, "symmetry": "A2", "area_percent_of_strongest": null, "kinetic_energy_and_motion": "Bi 69%, O 24%"}, {"frequency_cm-1": 105, "symmetry": "A1", "area_percent_of_strongest": null, "kinetic_energy_and_motion": "Nb 46%, O 30%, Bi 24%"}, {"frequency_cm-1": 111, "symmetry": "B1", "area_percent_of_strongest": null, "kinetic_energy_and_motion": "Bi 59%, O 25%, Nb 16%"}, {"frequency_cm-1": 115, "symmetry": "A1", "area_percent_of_strongest": null, "kinetic_energy_and_motion": "Nb 49%, Bi 27%, O 24%"}, {"frequency_cm-1": 116, "symmetry": "B2", "area_percent_of_strongest": null, "kinetic_energy_and_motion": "Bi 91%"}, {"frequency_cm-1": 119, "symmetry": "A2", "area_percent_of_strongest": null, "kinetic_energy_and_motion": "Bi 97%"}, {"frequency_cm-1": 120, "symmetry": "B2", "area_percent_of_strongest": null, "kinetic_energy_and_motion": "O 76%, Bi 19%"}, {"frequency_cm-1": 121, "symmetry": "A1", "area_percent_of_strongest": null, "kinetic_energy_and_motion": "O 53%, Bi 42%"}, {"frequency_cm-1": 124, "symmetry": "A2", "area_percent_of_strongest": null, "kinetic_energy_and_motion": "O 47%, Bi 42%"}, {"frequency_cm-1": 131, "symmetry": "B1", "area_percent_of_strongest": null, "kinetic_energy_and_motion": "Bi 52%, O 43%"}, {"frequency_cm-1": 141, "symmetry": "A1", "area_percent_of_strongest": null, "kinetic_energy_and_motion": "O 70%, Bi 21%"}, {"frequency_cm-1": 151, "symmetry": "A1", "area_percent_of_strongest": null, "kinetic_energy_and_motion": "Bi 47%, O 31%, Nb 22%"}, {"frequency_cm-1": 151, "symmetry": "B1", "area_percent_of_strongest": null, "kinetic_energy_and_motion": "Bi 62%, Nb 20%, O 18%"}, {"frequency_cm-1": 156, "symmetry": "B2", "area_percent_of_strongest": null, "kinetic_energy_and_motion": "O 48%, Bi 38%"}, {"frequency_cm-1": 158, "symmetry": "B2", "area_percent_of_strongest": null, "kinetic_energy_and_motion": "O 45%, Nb 45%"}, {"frequency_cm-1": 160, "symmetry": "A1", "area_percent_of_strongest": null, "kinetic_energy_and_motion": "Bi 61%, Nb 20%, O 19%"}, {"frequency_cm-1": 162, "symmetry": "B2", "area_percent_of_strongest": null, "kinetic_energy_and_motion": "Nb 39%, Bi 36%, O 25%"}, {"frequency_cm-1": 164, "symmetry": "A2", "area_percent_of_strongest": null, "kinetic_energy_and_motion": "Bi 91%"}, {"frequency_cm-1": 171, "symmetry": "B1", "area_percent_of_strongest": null, "kinetic_energy_and_motion": "Bi 62%, Nb 23%"}, {"frequency_cm-1": 171, "symmetry": "B2", "area_percent_of_strongest": null, "kinetic_energy_and_motion": "O 93%"}, {"frequency_cm-1": 171, "symmetry": "A1", "area_percent_of_strongest": null, "kinetic_energy_and_motion": "O 78%, Bi 17%"}, {"frequency_cm-1": 172, "symmetry": "A2", "area_percent_of_strongest": null, "kinetic_energy_and_motion": "O 97%"}, {"frequency_cm-1": 183, "symmetry": "B1", "area_percent_of_strongest": null, "kinetic_energy_and_motion": "O 76%, Bi 18%"}, {"frequency_cm-1": 192, "symmetry": "A1", "area_percent_of_strongest": null, "kinetic_energy_and_motion": "O 60%, Bi 35%"}, {"frequency_cm-1": 194, "symmetry": "B1", "area_percent_of_strongest": null, "kinetic_energy_and_motion": "O 73%, Nb 15%"}, {"frequency_cm-1": 195, "symmetry": "B2", "area_percent_of_strongest": null, "kinetic_energy_and_motion": "Nb 44%, O 42%"}, {"frequency_cm-1": 198, "symmetry": "A2", "area_percent_of_strongest": null, "kinetic_energy_and_motion": "Nb 65%, O 28%"}, {"frequency_cm-1": 199, "symmetry": "B2", "area_percent_of_strongest": null, "kinetic_energy_and_motion": "O 50%, Nb 44%"}, {"frequency_cm-1": 201, "symmetry": "B1", "area_percent_of_strongest": null, "kinetic_energy_and_motion": "O 75%, Bi 19%"}, {"frequency_cm-1": 201, "symmetry": "A2", "area_percent_of_strongest": null, "kinetic_energy_and_motion": "O 76%, Nb 22%"}, {"frequency_cm-1": 204, "symmetry": "A1", "area_percent_of_strongest": null, "kinetic_energy_and_motion": "O 76%"}, {"frequency_cm-1": 216, "symmetry": "A2", "area_percent_of_strongest": null, "kinetic_energy_and_motion": "O 76%, Nb 23%"}, {"frequency_cm-1": 216, "symmetry": "B2", "area_percent_of_strongest": null, "kinetic_energy_and_motion": "O 92%"}, {"frequency_cm-1": 246, "symmetry": "B2", "area_percent_of_strongest": null, "kinetic_energy_and_motion": "O 88%"}, {"frequency_cm-1": 247, "symmetry": "A2", "area_percent_of_strongest": null, "kinetic_energy_and_motion": "O 91%"}, {"frequency_cm-1": 247, "symmetry": "B1", "area_percent_of_strongest": null, "kinetic_energy_and_motion": "O 80%, Nb 20%"}, {"frequency_cm-1": 255, "symmetry": "A1", "area_percent_of_strongest": null, "kinetic_energy_and_motion": "O 82%, Nb 17%"}, {"frequency_cm-1": 258, "symmetry": "B1", "area_percent_of_strongest": null, "kinetic_energy_and_motion": "O 83%"}, {"frequency_cm-1": 265, "symmetry": "A1", "area_percent_of_strongest": null, "kinetic_energy_and_motion": "O 83%"}, {"frequency_cm-1": 269, "symmetry": "B1", "area_percent_of_strongest": null, "kinetic_energy_and_motion": "O 86%"}, {"frequency_cm-1": 269, "symmetry": "A1", "area_percent_of_strongest": null, "kinetic_energy_and_motion": "O 83%"}, {"frequency_cm-1": 275, "symmetry": "B2", "area_percent_of_strongest": null, "kinetic_energy_and_motion": "O 61%, Nb 33%"}, {"frequency_cm-1": 284, "symmetry": "B1", "area_percent_of_strongest": null, "kinetic_energy_and_motion": "Nb 63%, O 34%"}, {"frequency_cm-1": 293, "symmetry": "A1", "area_percent_of_strongest": null, "kinetic_energy_and_motion": "O 98%"}, {"frequency_cm-1": 294, "symmetry": "A2", "area_percent_of_strongest": null, "kinetic_energy_and_motion": "O 98%"}, {"frequency_cm-1": 297, "symmetry": "B2", "area_percent_of_strongest": null, "kinetic_energy_and_motion": "O 90%"}, {"frequency_cm-1": 300, "symmetry": "B1", "area_percent_of_strongest": null, "kinetic_energy_and_motion": "O 97%"}, {"frequency_cm-1": 300, "symmetry": "A2", "area_percent_of_strongest": null, "kinetic_energy_and_motion": "O 90%"}, {"frequency_cm-1": 310, "symmetry": "B2", "area_percent_of_strongest": null, "kinetic_energy_and_motion": "O 99%"}, {"frequency_cm-1": 312, "symmetry": "B2", "area_percent_of_strongest": null, "kinetic_energy_and_motion": "O 99%"}, {"frequency_cm-1": 317, "symmetry": "A2", "area_percent_of_strongest": null, "kinetic_energy_and_motion": "O 95%"}, {"frequency_cm-1": 317, "symmetry": "B2", "area_percent_of_strongest": null, "kinetic_energy_and_motion": "O 95%"}, {"frequency_cm-1": 318, "symmetry": "A2", "area_percent_of_strongest": null, "kinetic_energy_and_motion": "O 87%"}, {"frequency_cm-1": 320, "symmetry": "A1", "area_percent_of_strongest": null, "kinetic_energy_and_motion": "Nb 83%, O 17%"}, {"frequency_cm-1": 321, "symmetry": "A2", "area_percent_of_strongest": null, "kinetic_energy_and_motion": "O 53%, Nb 46%"}, {"frequency_cm-1": 327, "symmetry": "B1", "area_percent_of_strongest": null, "kinetic_energy_and_motion": "Nb 72%, O 24%"}, {"frequency_cm-1": 339, "symmetry": "A1", "area_percent_of_strongest": null, "kinetic_energy_and_motion": "O 100%"}, {"frequency_cm-1": 340, "symmetry": "A1", "area_percent_of_strongest": null, "kinetic_energy_and_motion": "O 97%"}, {"frequency_cm-1": 342, "symmetry": "B1", "area_percent_of_strongest": null, "kinetic_energy_and_motion": "O 93%"}, {"frequency_cm-1": 342, "symmetry": "A2", "area_percent_of_strongest": null, "kinetic_energy_and_motion": "Nb 85%"}, {"frequency_cm-1": 344, "symmetry": "B2", "area_percent_of_strongest": null, "kinetic_energy_and_motion": "Nb 91%"}, {"frequency_cm-1": 348, "symmetry": "A1", "area_percent_of_strongest": null, "kinetic_energy_and_motion": "O 98%"}, {"frequency_cm-1": 349, "symmetry": "A2", "area_percent_of_strongest": null, "kinetic_energy_and_motion": "O 90%"}, {"frequency_cm-1": 356, "symmetry": "B1", "area_percent_of_strongest": null, "kinetic_energy_and_motion": "O 96%"}, {"frequency_cm-1": 363, "symmetry": "B1", "area_percent_of_strongest": null, "kinetic_energy_and_motion": "O 74%, Nb 25%"}, {"frequency_cm-1": 381, "symmetry": "B1", "area_percent_of_strongest": null, "kinetic_energy_and_motion": "O 98%"}, {"frequency_cm-1": 387, "symmetry": "A2", "area_percent_of_strongest": null, "kinetic_energy_and_motion": "O 99%"}, {"frequency_cm-1": 392, "symmetry": "B2", "area_percent_of_strongest": null, "kinetic_energy_and_motion": "O 99%"}, {"frequency_cm-1": 398, "symmetry": "A1", "area_percent_of_strongest": null, "kinetic_energy_and_motion": "O 99%"}, {"frequency_cm-1": 400, "symmetry": "B2", "area_percent_of_strongest": null, "kinetic_energy_and_motion": "O 99%"}, {"frequency_cm-1": 408, "symmetry": "B1", "area_percent_of_strongest": null, "kinetic_energy_and_motion": "O 86%"}, {"frequency_cm-1": 412, "symmetry": "B2", "area_percent_of_strongest": null, "kinetic_energy_and_motion": "O 98%"}, {"frequency_cm-1": 414, "symmetry": "B2", "area_percent_of_strongest": null, "kinetic_energy_and_motion": "O 98%"}, {"frequency_cm-1": 431, "symmetry": "A2", "area_percent_of_strongest": null, "kinetic_energy_and_motion": "O 97%"}, {"frequency_cm-1": 443, "symmetry": "A2", "area_percent_of_strongest": null, "kinetic_energy_and_motion": "O 100%"}, {"frequency_cm-1": 445, "symmetry": "A1", "area_percent_of_strongest": null, "kinetic_energy_and_motion": "O 90%"}, {"frequency_cm-1": 447, "symmetry": "B1", "area_percent_of_strongest": null, "kinetic_energy_and_motion": "O 97%"}, {"frequency_cm-1": 456, "symmetry": "B2", "area_percent_of_strongest": null, "kinetic_energy_and_motion": "O 99%"}, {"frequency_cm-1": 457, "symmetry": "A1", "area_percent_of_strongest": null, "kinetic_energy_and_motion": "O 97%"}, {"frequency_cm-1": 459, "symmetry": "A2", "area_percent_of_strongest": null, "kinetic_energy_and_motion": "O 98%"}, {"frequency_cm-1": 471, "symmetry": "B1", "area_percent_of_strongest": null, "kinetic_energy_and_motion": "O 98%"}, {"frequency_cm-1": 490, "symmetry": "A1", "area_percent_of_strongest": null, "kinetic_energy_and_motion": "O 95%"}, {"frequency_cm-1": 498, "symmetry": "B2", "area_percent_of_strongest": null, "kinetic_energy_and_motion": "O 97%"}, {"frequency_cm-1": 500, "symmetry": "A2", "area_percent_of_strongest": null, "kinetic_energy_and_motion": "O 98%"}, {"frequency_cm-1": 501, "symmetry": "B2", "area_percent_of_strongest": null, "kinetic_energy_and_motion": "O 95%"}, {"frequency_cm-1": 542, "symmetry": "A2", "area_percent_of_strongest": null, "kinetic_energy_and_motion": "O 96%"}, {"frequency_cm-1": 544, "symmetry": "B1", "area_percent_of_strongest": null, "kinetic_energy_and_motion": "O 94%"}, {"frequency_cm-1": 550, "symmetry": "A2", "area_percent_of_strongest": null, "kinetic_energy_and_motion": "O 92%; stretches Nb–O"}, {"frequency_cm-1": 574, "symmetry": "A1", "area_percent_of_strongest": null, "kinetic_energy_and_motion": "O 95%"}, {"frequency_cm-1": 582, "symmetry": "A2", "area_percent_of_strongest": null, "kinetic_energy_and_motion": "O 96%; stretches Nb–O"}, {"frequency_cm-1": 589, "symmetry": "A1", "area_percent_of_strongest": null, "kinetic_energy_and_motion": "O 91%; stretches Nb–O"}, {"frequency_cm-1": 591, "symmetry": "B2", "area_percent_of_strongest": null, "kinetic_energy_and_motion": "O 97%; stretches Nb–O"}, {"frequency_cm-1": 592, "symmetry": "B1", "area_percent_of_strongest": null, "kinetic_energy_and_motion": "O 91%; stretches Nb–O"}, {"frequency_cm-1": 604, "symmetry": "B2", "area_percent_of_strongest": null, "kinetic_energy_and_motion": "O 97%"}, {"frequency_cm-1": 613, "symmetry": "A2", "area_percent_of_strongest": null, "kinetic_energy_and_motion": "O 97%"}, {"frequency_cm-1": 614, "symmetry": "B2", "area_percent_of_strongest": null, "kinetic_energy_and_motion": "O 97%; stretches Nb–O"}, {"frequency_cm-1": 616, "symmetry": "A1", "area_percent_of_strongest": null, "kinetic_energy_and_motion": "O 95%; stretches Nb–O"}, {"frequency_cm-1": 631, "symmetry": "B1", "area_percent_of_strongest": null, "kinetic_energy_and_motion": "O 94%; stretches Nb–O"}, {"frequency_cm-1": 650, "symmetry": "B1", "area_percent_of_strongest": null, "kinetic_energy_and_motion": "O 90%; stretches Nb–O"}, {"frequency_cm-1": 653, "symmetry": "A1", "area_percent_of_strongest": null, "kinetic_energy_and_motion": "O 97%; stretches Nb–O"}, {"frequency_cm-1": 686, "symmetry": "A1", "area_percent_of_strongest": null, "kinetic_energy_and_motion": "O 99%; stretches Nb–O"}, {"frequency_cm-1": 726, "symmetry": "B1", "area_percent_of_strongest": null, "kinetic_energy_and_motion": "O 83%, Nb 16%; stretches Nb–O"}, {"frequency_cm-1": 795, "symmetry": "B2", "area_percent_of_strongest": null, "kinetic_energy_and_motion": "O 85%; stretches Nb–O"}, {"frequency_cm-1": 795, "symmetry": "A2", "area_percent_of_strongest": null, "kinetic_energy_and_motion": "O 85%; stretches Nb–O"}, {"frequency_cm-1": 890, "symmetry": "B1", "area_percent_of_strongest": null, "kinetic_energy_and_motion": "O 86%; stretches Nb–O"}, {"frequency_cm-1": 899, "symmetry": "B2", "area_percent_of_strongest": null, "kinetic_energy_and_motion": "O 99%; stretches Nb–O"}, {"frequency_cm-1": 905, "symmetry": "A2", "area_percent_of_strongest": null, "kinetic_energy_and_motion": "O 98%; stretches Nb–O"}, {"frequency_cm-1": 913, "symmetry": "A2", "area_percent_of_strongest": null, "kinetic_energy_and_motion": "O 98%; stretches Nb–O"}, {"frequency_cm-1": 925, "symmetry": "A1", "area_percent_of_strongest": null, "kinetic_energy_and_motion": "O 84%, Nb 16%; stretches Nb–O"}], "optical_modes_by_where_symmetry_allows_them": {"Raman": "33A2", "Raman and infrared": "32A1 + 35B1 + 35B2"}, "mean_electronic_permittivity": 5.6}, "structure": {"cell": {"a": 21.428, "b": 5.459, "c": 5.53}, "sites": [["Bi", "2a", 0, 0, 0], ["Bi", "4c", 0.257, 0.0097, 0.0581], ["Bi", "4c", 0.3765, 0.5206, 0.0155], ["Nb", "2b", 0.5, 0, 0.0751], ["Nb", "4c", 0.1093, 0.0004, 0.5808], ["O", "2a", 0, 0, 0.6177], ["O", "4c", 0.0904, 0.771, 0.8681], ["O", "4c", 0.0885, 0.2445, 0.853], ["O", "4c", 0.1919, 0.0082, 0.5864], ["O", "4c", 0.3063, 0.7496, 0.3251], ["O", "4c", 0.3084, 0.2444, 0.3134], ["O", "4c", 0.4117, 0.5922, 0.6356], ["O", "4c", 0.4804, 0.2458, 0.3635]], "relaxed_in": "r²SCAN+rVV10", "starting_structure": "a calculated one from the Materials Project"}, "ground_state": {"method": "r²SCAN+rVV10", "program": "dft", "energy_above_hull_meV_per_atom": 14, "magnetic_order": "none"}, "notes_on_the_results": {"notes": ["Its lines under 50 cm⁻¹ aren't counted among the strongest, in the shares or in the efficiencies. They lie close to the laser's own line, and their areas go nearly as the inverse square of an unsure frequency. As calculated, and in percent of the strongest line above 50 cm⁻¹, those areas are 3 at 27, 5 at 29, 16 at 36, 18 at 37, 13 at 38, 1 at 41 and 1 at 43 cm⁻¹.", "By the unsettled areas, the line of largest area above 50 cm⁻¹, at 925 cm⁻¹ and of symmetry A1, has an efficiency of 419 × 10⁻⁹ per cm and steradian, and 12% of the area of all the transverse lines above 50 cm⁻¹. Together, they have 3569 × 10⁻⁹ per cm and steradian.", "No strongest line or area counts as a value, since the structure is unstable as calculated.", "In the vibration at 925 cm⁻¹, with the largest move of an atom taken as 0.1 Å, the first-order changes of length include −0.01 to +0.12 Å for Nb–O (1.77 to 2.06 Å long, and changing most at 1.77).", "For the three strongest lines above 50 cm⁻¹ by the unsettled areas, the sites with at least 15% of the kinetic energy are: O4 (84%) and Nb2 (16%) in the A1 line at 925 cm⁻¹; O4 (24%) and Nb2 (21%) in the A2 line at 216 cm⁻¹; O2 (33%) and O3 (30%) in the A1 line at 265 cm⁻¹. An element's sites are numbered in the structure's order.", "With a least direct gap of only 1.72 eV in r²SCAN+rVV10, the Raman strengths are rough, and in our test a gap of 1.2 eV gave ZnO the wrong strongest line. They grow fast as a gap narrows, so any error in the gap shows in them, and a laser of 2.33 eV that is near the real gap, or above it, gives other strengths, by resonance.", "An imaginary frequency means that in r²SCAN+rVV10 the crystal would distort along that vibration. Moving the atoms along the vibration at 133i cm⁻¹ would lower the space group to Pc."]}, "run_times": {"this_property": ["r²SCAN+rVV10 finite-difference Γ-point phonons with their ground state (46 atoms, 24 k-points): 19 min on 16 vCPUs (AMD EPYC).", "r²SCAN DFPT permittivity and Born charges with their ground state (46 atoms, 24 k-points, further k-points of its own for the field's response): 6.2 min on 4 vCPUs (Intel Xeon 6975P-C).", "r²SCAN DFPT Raman tensors and χ⁽²⁾ with their ground state (46 atoms, 40 k-points, further k-points of its own for the field's response): 8.0 min on 16 vCPUs (AMD EPYC).", "Together these used 7.5 vCPU-hours."]}}